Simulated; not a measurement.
{"formula": "CoBi2", "space_group": "C2/m", "property": "Bader charges", "method": {"name": "r²SCAN+rVV10, with Bader's analysis of the density", "program": "our DFT code", "known_error": "In our tests on over 100 crystals, our DFT code's and VASP's mean charges of an element differed by 0.01 e in the median, and by about 0.3 e at most, in perchlorates, where our DFT code's match a calculation with all the electrons."}, "notes": ["Sites are numbered by element in the order of the structure's list, and are given only where an element's atoms differ by 0.05 e or more.", "A Bader charge is not an oxidation state: in a salt it's usually smaller, and in an alloy it also counts how the atoms share the space.", "Our own script averages the atoms' charges, and gives any maximum of the density on a bond between two like atoms of a non-metal or metalloid to those atoms.", "Electrons between the atoms, as in an electride, count as an atom's unless the density has a maximum there.", "The values leave out spin–orbit coupling.", "The remaining notes are on the crystal's structure and ground state.", "r²SCAN puts the magnetic metals Cr, Fe and Co too low in energy beside many of their compounds, so one that has been made can seem unstable, most of all where that element is among its competing phases.", "r²SCAN+rVV10 can give a metal moments that are too large, or that the real one lacks, and can choose the wrong order."], "caution": "The crystal's structure or ground state is in some doubt; see the notes after the results.", "structure": {"cell": {"a": 13.019, "b": 4.03, "c": 5.506, "beta": 98.8}, "sites": [["Co", "4i", 0.2318, 0, 0.3706], ["Bi", "4i", 0.1609, 0, 0.8347], ["Bi", "4i", 0.4142, 0, 0.6877]], "relaxed_in": "r²SCAN+rVV10", "starting_structure": "a calculated one from the Alexandria database"}, "values": {"mean_charges_e": {"Co": -0.14, "Bi": 0.07}, "charges_of_unlike_sites_e": {"Bi1": 0.12, "Bi2": 0.02}, "mean_basin_volumes_Å3": {"Co": 13.5, "Bi": 28.9}}, "ground_state": {"method": "r²SCAN+rVV10", "program": "our DFT code", "energy_above_hull_meV_per_atom": 207, "magnetic_order": "antiferromagnetic"}, "notes_on_the_results": {"notes": ["The remaining notes are on the crystal's structure and ground state.", "The crystal's strongest bonds, judged by their lengths, formed layers before its relaxation, and now form a three-dimensional network.", "Another structure of this formula, one built by analogy with a form of RhBi₂, in space group P2_1/c, lies 19 meV per atom below the crystal.", "In its magnetic order, a distortion shifts atoms by up to 0.03 Å, which is averaged out in the structure that is given."]}, "run_times": {"this_property": ["Our DFT code, r²SCAN+rVV10 single point with Bader charges (24 atoms, 192 k-points, spin-polarised): 4.0 min on 16 vCPUs (Intel Xeon)."]}}